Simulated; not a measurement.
{"formula": "GeTeSe", "space_group": "C2/m", "property": "orbital make-up of the electronic states", "method": {"name": "r²SCAN+rVV10, with Löwdin's projections of the states", "program": "our DFT code", "known_error": "In our tests on 61 crystals, our DFT code and VASP agreed within 0.05 eV on a centre and 1 point on a share nine times in ten, but another choice of orbitals often changes a share by 10 to 60% of itself, and typically moves a centre by 0.1 eV, or by 0.3 for an early metal's d and 0.7 for a metal's p."}, "notes": ["Our DFT code projects the states on free atoms' orbitals, made orthogonal by Löwdin's method, and our own script averages over energy, so counts and shares are approximate.", "A shell's centre is the mean energy of the middle 80% of its filled states, over all its element's atoms, and its marks are the means around their 10% and 90% points. Its count includes its share of the bonds, so a formally empty shell has one too.", "Energies are from the Fermi level, and states are counted down to −17 eV. A shell may have gaps between its marks, so its centre is a mean and needn't be a level. Weight in a distant band can pull a mark far out, and the centre too.", "Densities of states are of both spins, and are converged to about 5%, except beside narrow peaks and in dips. Those at the Fermi level are averaged over about 0.1 eV, so beside a steep edge they take in its tail.", "The rest of the states lies in shells that aren't named, such as most elements' outer s, or in no orbital, as between the atoms.", "These states are calculated without spin–orbit coupling, which would split Se 4p and Te 5p."], "structure": {"cell": {"a": 14.567, "b": 3.702, "c": 6.465, "beta": 93.72}, "sites": [["Ge", "4i", 0.1024, 0, 0.1345], ["Te", "4i", 0.0636, 0, 0.7324], ["Se", "4i", 0.3047, 0, 0.737]], "relaxed_in": "r²SCAN+rVV10", "starting_structure": "a calculated one from the Alexandria database"}, "values": {"filled_shells": {"Ge 4s": {"electrons_per_atom": 1.4, "centre_eV": -9.97, "lower_mark_eV": -14.8, "upper_mark_eV": -5.8}, "Ge 4p": {"electrons_per_atom": 2.3, "centre_eV": null, "lower_mark_eV": null, "upper_mark_eV": -2.8}, "Te 5s": {"electrons_per_atom": 1.8, "centre_eV": -11.53, "lower_mark_eV": -13.1, "upper_mark_eV": -6.3}, "Te 5p": {"electrons_per_atom": 4.1, "centre_eV": -3.2, "lower_mark_eV": -6.6, "upper_mark_eV": -0.9}, "Se 4p": {"electrons_per_atom": 4.4, "centre_eV": -3.53, "lower_mark_eV": -7.0, "upper_mark_eV": -1.8}}, "states_at_the_fermi_level_per_eV_per_atom": 0.46, "mean_states_per_eV_per_atom_in_ranges_from_the_fermi_level": {"−1.5 to 0 eV": 0.21, "−0.3 to 0 eV": 0.25, "0 to 0.3 eV": 0.44, "0 to 1.5 eV": 0.4}, "shares_at_the_fermi_level_percent": {"Te 5p": 53, "Ge 4s": 18, "Se 4p": 15, "Ge 4p": 9, "Te 5s": 2, "the rest": 4}, "states_at_the_fermi_level_per_eV_per_atom_of_its_element": {"Ge 4s": 0.24, "Ge 4p": 0.12, "Te 5s": 0.025, "Te 5p": 0.73, "Se 4p": 0.2}}, "ground_state": {"method": "r²SCAN+rVV10", "program": "our DFT code", "energy_above_hull_meV_per_atom": 59, "magnetic_order": "none"}, "notes_on_the_results": {"notes": ["Part of Ge 4p lies far down, among the s bands, which pull its lower mark down to −13.4 eV, and can pull its centre too, which comes out at −5.76 eV, so neither is given as a value.", "Within 1.5 eV of the Fermi level the density of states, per eV and atom and averaged over about 0.1 eV, is highest (0.58) at +1.25 eV. Within 1.5 eV of the Fermi level it is lowest (0.16) at −0.95 eV."]}, "run_times": {"this_property": ["Our DFT code, r²SCAN+rVV10 single point with density of states (6 atoms, 600 k-points, 3,240-point k-mesh for the density of states): 33 s on 16 vCPUs (AMD EPYC)."]}}